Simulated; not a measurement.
{"formula": "Ba3MoO6", "space_group": "C2/m", "property": "band gap", "method": {"name": "HSE06, without phonons or spin–orbit coupling, but for the values that name the coupling", "program": "dft", "known_error": "In our tests on 25 oxides of early transition metals to which it gave 2 to 4 eV, HSE06 missed the measured gap, mostly an edge of absorption, by 0.4 eV on average, and was usually too wide."}, "notes": ["Coordinates of k are in the reciprocal axes of the conventional cell."], "values": {"band_gap_eV": 3.31, "gap_type": "indirect", "valence_top_at": "zone-boundary point k = (0, 0, 0.5)", "conduction_bottom_at": "zone-boundary point k = (1, 0, 0)", "least_direct_gap_eV": 3.72, "least_direct_gap_at": "zone-boundary point k = (1, 0, 0)", "band_gap_with_spin_orbit_eV": 3.3}, "structure": {"cell": {"a": 10.503, "b": 6.091, "c": 6.315, "beta": 123.38}, "sites": [["Ba", "2a", 0, 0, 0], ["Ba", "4i", 0.243, 0, 0.7272], ["Mo", "2d", 0, 0.5, 0.5], ["O", "4i", 0.2956, 0, 0.1996], ["O", "8j", 0.0588, 0.2769, 0.3523]], "relaxed_in": "r²SCAN", "starting_structure": "a calculated one from the Alexandria database"}, "ground_state": {"method": "r²SCAN", "program": "dft", "energy_above_hull_meV_per_atom": 26, "band_gap_eV": 2.36, "magnetic_order": "none"}, "notes_on_the_results": {"notes": ["The gap with spin–orbit coupling is HSE06's, less the 0.01 eV that the coupling takes from the gap in r²SCAN on this structure."]}, "run_times": {"this_property": ["HSE06 single point with band energies (10 atoms, 60 k-points, bands at 5 k-points): 2.0 min on 16 vCPUs (Intel Xeon).", "r²SCAN+SOC single point with band energies (10 atoms, 60 k-points, with a search for the band edges): 47 s on 16 vCPUs (AMD EPYC).", "Together these used 45 vCPU-minutes.", "Of these, the runs added for a study of the band edges with spin–orbit coupling used 13 vCPU-minutes."]}}